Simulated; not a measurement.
{"formula": "Ag2(O2)F3", "space_group": "P-1", "property": "band gap", "method": {"name": "HSE06, without phonons or spin–orbit coupling", "program": "dft", "known_error": "We have no test on such magnets, and in our tests on 44 magnetic insulators of 3d metals HSE06 missed the measured gap by 0.7 eV on average."}, "notes": ["Whether the gap is direct is judged in the zone of the magnetic cell, which is twice as large as the crystal's primitive cell and folds its bands.", "The remaining notes are on the crystal's structure and ground state.", "r²SCAN can give a metal moments that are too large, or that the real one lacks, and can choose the wrong order."], "caution": "The crystal's structure or ground state is in some doubt; see the notes after the results.", "structure": {"cell": {"a": 3.689, "b": 5.72, "c": 4.777, "alpha": 76.64, "beta": 83.76, "gamma": 84.52}, "sites": [["Ag", "2i", 0.331, 0.2935, 0.8474], ["O", "2i", 0.4013, 0.9382, 0.4577], ["F", "1a", 0, 0, 0], ["F", "2i", 0.2387, 0.4649, 0.2423]], "relaxed_in": "r²SCAN", "starting_structure": "a calculated one from the Alexandria database"}, "values": {"band_gap_eV": 0.33, "gap_type": "direct", "least_direct_gap_eV": 0.33, "sizes_of_the_largest_moments_within_atomic_spheres_μB": {"O": 0.52, "Ag": 0.23, "F": 0.15}}, "ground_state": {"method": "r²SCAN", "program": "dft", "energy_above_hull_meV_per_atom": 77, "band_gap_eV": 0.0, "magnetic_order": "antiferromagnetic", "kind_of_order_is_decided_in_this_method": false}, "notes_on_the_results": {"notes": ["The remaining notes are on the crystal's structure and ground state.", "The magnetic order is undecided, since the lowest states are too close to rank with confidence.", "The crystal's O₂ or O₃ groups have unpaired electrons, which r²SCAN spreads into a band. The superoxides of K, Rb and Cs are really insulators (Kováčik et al., 2012, arXiv:1206.1423), and this crystal may well be one too."]}, "run_times": {"this_property": ["HSE06 single point with band energies, 2 runs (14 atoms, 80 k-points, spin-polarised): 87 s (bands at 6 k-points) and 1.7 min (bands at 7 k-points) on 16 vCPUs (AMD EPYC).", "PBEsol+U single point (14 atoms, 18 k-points, spin-polarised): 7 s on 4 vCPUs (AMD EPYC).", "HSE06 single point (14 atoms, 80 k-points, spin-polarised): 5.4 min on 16 vCPUs (AMD EPYC).", "Together these used 2.3 vCPU-hours."]}}